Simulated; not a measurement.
{"formula": "Cs3InV2Cl9", "space_group": "C2/m", "property": "orbital make-up of the electronic states", "method": {"name": "r²SCAN+U+rVV10 (U = 1 eV on V), with Löwdin's projections of the states", "program": "our DFT code", "known_error": "In our tests on eleven compounds of Cr to Ni, VASP's U, which acts on other orbitals than our DFT code's, gave the d states 1 to 9 points more of the valence edge, in one made the lowest empty state another band's, and moved the d states' centre up by up to 0.4 eV and the anion's p down by up to 0.6 in the five where those were compared, while another choice of orbitals often changes a share by 10 to 60% of itself."}, "notes": ["Our DFT code projects the states on free atoms' orbitals, made orthogonal by Löwdin's method, and our own script averages over energy, so counts and shares are approximate.", "A shell's centre is the mean energy of the middle 80% of its filled states, over all its element's atoms, and its marks are the means around their 10% and 90% points. Its count includes its share of the bonds, so a formally empty shell has one too.", "Energies are from the valence-band top, and states are counted down to −17 eV. A shell may have gaps between its marks, so its centre is a mean and needn't be a level. Weight in a distant band can pull a mark far out, and the centre too.", "The U lowers the filled states of the shell that it acts on and raises the empty ones, so these figures depend on its size.", "The shares of the highest filled and the lowest empty state are means over any states that are degenerate with them. Those within 0.3 eV can differ, since a flatter band nearby can outweigh that state.", "The rest of the states lies in shells that aren't named, such as most elements' outer s, or in no orbital, as between the atoms. Most metals' empty p shells aren't projected on, so their neighbours' counts and shares take in part of that weight.", "The empty d shell of Cs isn't projected on, so the other atoms' shares take in part of that weight.", "These states are calculated without spin–orbit coupling, which would split Cs 5p and In 5p.", "The remaining notes are on the crystal's structure and ground state.", "In our tests on five chlorides and bromides, the gap in r²SCAN with a U was up to 1.5 eV too narrow.", "r²SCAN+U+rVV10 can choose the wrong magnetic order, or give one to a crystal that really has none.", "With a U, an order of the d orbitals can distort a crystal far more than it really does."], "caution": "The crystal's structure or ground state is in some doubt; see the notes after the results.", "values": {"filled_shells": {"Cs 5p": {"electrons_per_atom": 6.0, "centre_eV": -7.76, "lower_mark_eV": -7.9, "upper_mark_eV": -7.4}, "In 5s": {"electrons_per_atom": 1.8, "centre_eV": -2.09, "lower_mark_eV": -5.8, "upper_mark_eV": -0.2}, "In 5p": {"electrons_per_atom": 0.9, "centre_eV": null, "lower_mark_eV": null, "upper_mark_eV": -2.9}, "V 3d": {"electrons_per_atom": 3.5, "centre_eV": -1.78, "lower_mark_eV": -4.8, "upper_mark_eV": -0.2}, "Cl 3p": {"electrons_per_atom": 5.6, "centre_eV": -3.22, "lower_mark_eV": -4.8, "upper_mark_eV": -2.1}}, "shares_within_0.3_eV_of_the_valence_band_top_percent": {"V 3d": 40, "In 5s": 34, "Cl 3p": 22, "the rest": 5}, "shares_within_0.3_eV_of_the_conduction_band_bottom_percent": {"V 3d": 83, "Cl 3p": 15, "In 5s": 1, "the rest": 1}, "shares_of_the_highest_filled_state_percent": {"V 3d": 63, "Cl 3p": 19, "In 5s": 15, "the rest": 3}, "shares_of_the_lowest_empty_state_percent": {"V 3d": 84, "Cl 3p": 14, "In 5p": 1, "the rest": 2}}, "structure": {"cell": {"a": 12.574, "b": 7.337, "c": 9.226, "beta": 90.48}, "sites": [["Cs", "2a", 0, 0, 0], ["Cs", "4i", 0.3325, 0, 0.34], ["In", "2c", 0, 0, 0.5], ["V", "4i", 0.3354, 0, 0.8501], ["Cl", "2b", 0, 0.5, 0], ["Cl", "4e", 0.25, 0.25, 0], ["Cl", "4i", 0.1796, 0, 0.7012], ["Cl", "8j", 0.0895, 0.2694, 0.3023]], "relaxed_in": "r²SCAN+U+rVV10 (U = 1 eV on V)", "starting_structure": "a calculated one from the Alexandria database"}, "ground_state": {"method": "r²SCAN+U+rVV10", "program": "our DFT code", "energy_above_hull_meV_per_atom": 108, "magnetic_order": "antiferromagnetic"}, "notes_on_the_results": {"notes": ["Part of In 5p lies far down, among the s bands, which pull its lower mark down to −15.4 eV, and can pull its centre too, which comes out at −7.07 eV, so neither is given as a value.", "The highest energy at which Cs 5p holds most of the states is −7.48 eV, and the next band begins 1.30 eV above that.", "The remaining notes are on the crystal's structure and ground state.", "The crystal's relaxation began in space group P-3m1 with 15 atoms in the primitive cell, and didn't keep that symmetry.", "The electrons with a U may settle in several states, and this is the lowest that a search found in this cell."]}, "run_times": {"this_property": ["Our DFT code, r²SCAN+U+rVV10 single point with density of states (30 atoms, 5×5×5 k-mesh, 9×9×9 k-mesh for the density of states, spin-polarised): 9.8 min on 16 vCPUs (Intel Xeon)."]}}